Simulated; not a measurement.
{"film": "amorphous In–Ga oxide (In:Ga = 1:1)", "defect": "an added O₂ molecule", "series": "O₂ molecules in amorphous In–Ga oxide (In:Ga = 1:1), from site to site", "method": "Plane-wave PAW DFT in our DFT code, at the one k-point (¼, ¼, ¼) and at the film's own fixed lattice. r²SCAN found the structures, with the middle of a smooth cutoff at 330 eV in the searches and then at 540 eV. HSE06, DD-PBE0 and HISS are single points at those structures, at 510 eV. DD-PBE0 has 1/ε∞ = 0.275 of exact exchange, by the film's calculated ε∞, and HISS is a double range-separated hybrid. An even number of electrons was relaxed without spin, and then tested for a lower magnetic state in r²SCAN, but not in the hybrids. \"HSE06, relaxed\" is no single point, but has each structure converged again in HSE06. At each charge DFT relaxed starting structures about the site. Where a first round of those gave a form of the wanted sort, with an even number of electrons, a learned potential proposed more. The lowest form of that sort was taken, which needn't be the lowest in the cell. Where hops were searched, it then settled, step by step, into any lower minimum that it reaches with its charge kept, either over less than 0.2 eV or, if that minimum is no hop away, by a way no higher than its lowest hop. The film wasn't annealed about it. The two added O stay bonded: as a molecule at 0, a superoxide at −1 and a peroxide at −2. Unlike other even forms, the molecule was relaxed with spin, as a triplet, and has to keep at least 1.4 of its spin of 2 on its own atoms. Two separate added O may lie lower, and so may the charge −4, as two oxide ions. The first starts lay within about 3.5 Å of the chosen O, and were followed wherever they relaxed to. No dispersion correction was added, which would lower a molecule's energy in the film. Its turning and rattling are treated as harmonic vibrations, which is crude in a wide void. A formation energy has the Fermi level at the same method's conduction edge, counts O from ½O₂ at rest, and has Kumagai and Oba's correction for a charge's images. A level (q/q′) is the Fermi level at which those charges' lowest forms tie. Unless they say otherwise, levels are counted from the same method's conduction edge in the perfect cell, with its atoms at rest, so a positive one is in the band. The valence edge is that cell's highest filled level, and a level under it means that the holes would rather be in the band. Two charges' forms may lie at different places, and what is calculated from both then includes the energy of that move. The edges are from a 2×2×2 mesh through Γ. Electrons that spread over more than a quarter of the atoms are the band's, and give no value. Atoms' charges and spins, lengths and harmonic wavenumbers are r²SCAN's, the last with all but the defect's own atoms held. A free energy adds the ideal gases, those atoms' modes and an O₂'s spin states, less the chosen O's three modes for each O of the film that those atoms include or replace, and no other change in the film's vibrations or edges. To see whether the glass itself had relaxed, each of r²SCAN's forms was undone and relaxed, which can miss a gain. A form one hop away wasn't, and may include one. It's the end of a hop that was recorded, and others may end lower. In, Ga and Zn count as bonded to O, F or N within 2.65, 2.35 and 2.5 Å, and to Cl within 0.35 more. Two anions are bonded within 2.1 Å, or 2.3 with Cl. A metal's count of O leaves out an added O₂. Its bond to O is broken or made if it passes that length by 0.15 Å on both sides. Coordinates are in Å from the middle of the defect's anions, or from the O that has most of a lone hole, as are a form's distances to the chosen site and to other forms. The film's change leaves out any atom that is added or taken out, with its bonds.", "film's_making": "The film is modelled by 8 cubic, periodic and stoichiometric cells of 180 atoms, with no surface and no hydrogen of their own. A learned potential cooled each from a melt, at 10 K/ps from 1,900 to 700 K, at no pressure. r²SCAN relaxed the cells to zero pressure, though a cube keeps a shear stress of about 1 GPa, and aged them: it put a vacancy (neutral, and +2) or a proton at each O, or a hydride beside each metal atom, relaxed, undid that and relaxed again, and kept any form that was over 0.04 eV lower with no O–O or metal–metal bond. A wider search can still find lower ones. A sputtered or ALD film isn't made so, and its structure may differ.", "known_errors": "At 30 sites of ten such defects in three compositions, r²SCAN's search was repeated with up to twice the starts and other random shakes. Of their 55 forms, 51 kept their energy within 0.05 eV. The other four differed by 0.3 to 0.5 eV (20 to 35% of r²SCAN's mean gap), two each way, so a search can miss a lower form. In cells four times as large, relaxed again in r²SCAN at the lower cutoff and with no new search, 55 formation energies moved by 0.13 eV, and 39 levels by 0.12 (root mean squares; both about 9% of that gap). Those of charged added O, of two holes and of two trapped electrons moved by up to 0.5. At the same structures, 16 r²SCAN levels differed in VASP by 0.04 eV, and 47 formation energies by 0.08 (root mean squares; 3 and 6% of that gap). From each method's conduction edge, 27 two-electron levels of added O, and of N, F or Cl in an O's place, lay on average 0.60 eV higher in r²SCAN than in the RPA with G₀W₀'s edge, and 0.42 higher in HSE06 (20 and 14% of G₀W₀'s gap). DD-PBE0's and HISS's differed from the RPA's by 2 and 4% of it (root mean squares).", "lab_check": "No energy or level of this defect in an amorphous film was compared with a measurement, so those and their trends with composition are unchecked. We found no sound measured energy of a peroxide of In, Ga or Zn. In crystals, the enthalpies of making Li₂O₂, SrO₂ and BaO₂ from their metals' oxides and O₂ were compared with measured ones, at 298 K and with r²SCAN's harmonic modes. HSE06's were too high by 0.29 eV for each added O (a root mean square; 49% of their size), which misses our bar of 0.2 eV, DD-PBE0's by 49%, HISS's by 41% and r²SCAN's by 27%. HSE06's changes between metals were off by 17% of the measured changes, within our bar of 50%. HSE06's gap of amorphous InGaZnO₄ is 21% under measured ones, and DD-PBE0's and HISS's are 8 to 9% over.", "cell": {"atoms": "In36 Ga36 O108", "side_Å": 13.21, "film's_density_g/cm³": 6.02}, "site": "cell 5, site 128, an O that was chosen beside its cell's widest void", "cell's_gap_eV": {"r²SCAN": 1.53, "HSE06": 2.55, "DD-PBE0": 3.49, "HISS": 3.51, "HSE06, relaxed": 2.64}, "calculated_static_permittivity_in_the_correction": 12.9, "charges": [{"charge": "0", "starting_structures": "28, of which 2 shared their charge with a band, or had another spin on the molecule", "it_is": "a triplet O₂ molecule", "bonds": ["O–O at 1.213 Å"], "its_anions": [{"atom": "O", "its_metals_(and_how_many_O_each_has)": "In at 2.43 Å (5 O)", "Bader_charge_e": -0.08, "spin": 0.88}, {"atom": "O", "its_metals_(and_how_many_O_each_has)": "In at 2.42 Å (6 O)", "Bader_charge_e": -0.1, "spin": 0.84}], "from_the_chosen_site_Å": 2.04, "film's_change": {"furthest_move": "O by 1.03 Å", "move_over_0.5_Å": "4 O", "bonds_broken": "1 In–O", "bonds_made": "2 Ga–O"}, "atoms_within_3.5_Å_xyz": "O 0.16 0.05 0.58; O -0.16 -0.05 -0.58; O 2.42 -0.70 -0.35; O -0.87 2.36 0.39; O -2.20 -1.17 0.93; In -2.17 -1.27 -1.17; In -0.57 -1.68 2.13; O 0.98 1.66 -2.03; Ga 2.53 0.69 -1.59; O -0.37 -2.53 -1.69; O 0.38 -3.02 0.74; O 1.59 1.60 2.20; In 1.66 -2.53 -1.10; Ga -2.64 1.84 0.32; Ga -0.06 3.10 -1.11; O -1.53 -0.01 -2.95; In 2.95 0.02 1.61; Ga 0.39 2.89 1.72; O 1.45 -1.09 2.88", "its_own_atoms'_wavenumbers_cm⁻¹": [1490, 311, 255, 212, 160, 141], "formation_energy_eV": {"r²SCAN": 1.33, "HSE06": 1.89, "DD-PBE0": 1.89, "HISS": 1.91, "HSE06, relaxed": 1.86}, "to_add_for_a_free_energy_eV": {"against": "0.2 bar of O₂", "100 °C": 0.68}}, {"charge": "−1", "starting_structures": "14, of which 3 shared their charge with a band, or had another spin on the molecule", "it_is": "a superoxide ion", "bonds": ["O–O at 1.311 Å"], "its_anions": [{"atom": "O", "its_metals_(and_how_many_O_each_has)": "In at 2.20 Å (5 O)", "Bader_charge_e": -0.38, "spin": 0.48}, {"atom": "O", "its_metals_(and_how_many_O_each_has)": "In at 2.20 Å (6 O)", "Bader_charge_e": -0.39, "spin": 0.45}], "from_the_chosen_site_Å": 1.89, "film's_change": {"furthest_move": "O by 1.20 Å", "move_over_0.5_Å": "4 O", "bonds_broken": "1 In–O", "bonds_made": "2 Ga–O"}, "its_own_atoms'_wavenumbers_cm⁻¹": [1236, 437, 351, 244, 222, 152], "highest_filled_Kohn–Sham_level,_where_it's_over_the_valence_edge_and_lies_at_the_defect,_from_the_conduction_edge_eV": {"r²SCAN": -0.6, "HSE06": -1.77, "DD-PBE0": -2.73, "HISS": -2.85, "HSE06, relaxed": -1.67}, "formation_energy_eV": {"r²SCAN": 0.71, "HSE06": 0.97, "DD-PBE0": 0.55, "HISS": 0.47, "HSE06, relaxed": 0.93}, "of_which_the_images'_correction_in_r²SCAN_eV": 0.1, "to_add_for_a_free_energy_eV": {"against": "0.2 bar of O₂", "100 °C": 0.72}}, {"charge": "−2", "starting_structures": "40", "it_is": "a peroxide ion", "bonds": ["O–O at 1.462 Å"], "its_anions": [{"atom": "O", "its_metals_(and_how_many_O_each_has)": "Ga at 2.00 Å (4 O), In at 2.19 Å (5 O)", "Bader_charge_e": -0.73}, {"atom": "O", "its_metals_(and_how_many_O_each_has)": "In at 2.22 Å (5 O), In at 2.34 Å (5 O), In at 2.40 Å (5 O)", "Bader_charge_e": -0.7}], "from_the_chosen_site_Å": 2.76, "film's_change": {"furthest_move": "O by 1.00 Å", "move_over_0.5_Å": "3 O and 1 In", "bonds_broken": "1 In–O", "bonds_made": "1 In–O"}, "its_own_atoms'_wavenumbers_cm⁻¹": [921, 525, 427, 354, 304, 241], "highest_filled_Kohn–Sham_level,_where_it's_over_the_valence_edge_and_lies_at_the_defect,_from_the_conduction_edge_eV": {"r²SCAN": -0.66, "HSE06": -1.74, "DD-PBE0": -2.69, "HISS": -2.74, "HSE06, relaxed": -1.66}, "formation_energy_eV": {"r²SCAN": 0.68, "HSE06": 0.81, "DD-PBE0": 0.0, "HISS": -0.08, "HSE06, relaxed": 0.74}, "of_which_the_images'_correction_in_r²SCAN_eV": 0.41, "to_add_for_a_free_energy_eV": {"against": "0.2 bar of O₂", "100 °C": 0.78}}], "between_the_charges'_forms_in_r²SCAN_Å": {"0 and −1": 0.2, "0 and −2": 4.4, "−1 and −2": 4.3}, "levels_from_the_conduction_edge_eV": {"(0/−2)": {"r²SCAN": -0.33, "HSE06": -0.54, "DD-PBE0": -0.94, "HISS": -1.0, "HSE06, relaxed": -0.56}, "(0/−1)": {"r²SCAN": -0.62, "HSE06": -0.92, "DD-PBE0": -1.34, "HISS": -1.45, "HSE06, relaxed": -0.93}, "(−1/−2)": {"r²SCAN": -0.03, "HSE06": -0.16, "DD-PBE0": -0.55, "HISS": -0.55, "HSE06, relaxed": -0.19}}, "correlation_energy_U,_the_second_electron's_level_less_the_first's_eV": {"r²SCAN": 0.59, "HSE06": 0.77, "DD-PBE0": 0.79, "HISS": 0.9, "HSE06, relaxed": 0.74}, "stablest_of_these_charges_at_the_conduction_edge,_before_any_hop": {"r²SCAN": "−2", "HSE06": "−2", "DD-PBE0": "−2", "HISS": "−2", "HSE06, relaxed": "−2"}, "those_methods_agree_on_it": true, "note_on_the_runs": "A run of rough relaxations has up to four, with the time of all and the steps of the longest.", "run_times": ["rough r²SCAN relaxations of a search, in our DFT code, 8 runs (180 to 182 atoms): 52 to 2,035 s each on 8 vCPUs (AMD EPYC, Intel Xeon).", "rough r²SCAN relaxations of a search, in our DFT code, 30 runs (180 to 182 atoms): 97 to 2,170 s each on 4 vCPUs (AMD EPYC, Intel Xeon).", "relaxations with a learned potential, and not DFT, 2 runs (182 atoms): 7 to 9 s each on one shared H100.", "r²SCAN relaxation and single point, in our DFT code (182 atoms): 2,186 s on 16 vCPUs (Intel Xeon).", "single points in HSE06, DD-PBE0, HISS, with the search for lower states, in our DFT code, 3 runs (182 atoms): 52 to 315 s each on one H100.", "HSE06 relaxation and single point, in our DFT code, 3 runs (182 atoms): 33 to 123 s each on one H100.", "r²SCAN force constants by finite differences, in our DFT code, 4 runs (180 to 182 atoms): 242 to 2,660 s each on 8 vCPUs (AMD EPYC, Intel Xeon).", "r²SCAN relaxation and single point, in our DFT code, 5 runs (180 to 182 atoms): 197 to 325 s each on 8 vCPUs (AMD EPYC).", "the molecule O₂ in each method, in our DFT code (2 atoms): 256 s on 8 vCPUs (AMD EPYC).", "single points in HSE06, DD-PBE0, HISS, with the search for lower states, in our DFT code (180 atoms): 41 s on one H200.", "HSE06 relaxation and single point, in our DFT code (180 atoms): 33 s on one H200.", "single points in r²SCAN, HSE06, DD-PBE0, HISS, with the search for lower states, in our DFT code (180 atoms): 144 s on one H200.", "single points in HSE06, with the search for lower states, in our DFT code (180 atoms): 40 s on one H200."]}